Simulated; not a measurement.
{"material": "amorphous Si₃N₄ on GaSb", "family": "amorphous insulators on silicon, germanium and other cubic channels", "design": {"channel": "GaSb", "host": "Si", "guest": null, "share": 0.2, "nitrogen": 1}, "what": "band alignment of amorphous Si₃N₄ and GaSb(001), as the mean of 10 stacks", "method": "A stack is periodic, with two abrupt interfaces on GaSb(001), and has no native oxide, interlayer, hydrogen or fixed charge. Both of the channel's faces end in Ga. The insulator has just enough extra anions to take the electrons of the faces' cut bonds. The insulator was melted and quenched between the faces by the learned potential PET-MAD, with every mass set to 25 u, under restraints that keep the channel whole, its back bonds free of anions, the anions apart and the film unpolarised. Then r²SCAN relaxed it for up to about eight steps at one k-point, with the channel's inner planes held, and lined up the two sides by the potentials at their atoms. The insulator's edges are medians over 4 cells of the glass alone, which PET-MAD quenched and r²SCAN relaxed. They are from PBE0 with 1/ε∞ of exact exchange, in one snapshot of PET-MAD's zero-point and 300 K vibrations. The channel's edges are HSE06's at r²SCAN's lattice, with the valence edge raised as spin–orbit coupling raises r²SCAN's. The code is our DFT code, but for the channel's lattice and spin–orbit shift and the glass's ε∞, which are VASP's. The optical permittivity is from r²SCAN in VASP.", "check_against_measurements": {"summary": "This method failed its check, against internal photoemission from one group on 12 channels and photoemission from seven groups on silicon. Between channels, a change in the insulator's conduction edge over the channel's valence edge was 0.68 eV off (root mean square), where 0.5 was allowed and predicting no change gives 0.70. A change of insulator was 0.69 eV off for electrons, against 0.64, and 0.87 for holes, against 0.92. Without silica, both were about twice as far off as predicting no change. Against internal photoemission, the conduction edges of insulators other than silica lay 0.5 eV too low on silicon, on average, and 0.5 eV too high on germanium. Barriers for holes were 0.7 eV too high on average, and Al₂O₃'s and HfO₂'s on silicon 0.9 to 2.3 eV too high. Nine of the alloy channels weren't compared, SiGe among them. The channel's gap, which the barrier for electrons subtracts, is unchecked, as are the density, the permittivity and the bonds.", "properties": {}}, "caveats": ["The potential feels no long-range field, and it sets where the ions near the interface end up, and so the interface's dipole. Melting eight pairs again in r²SCAN moved their mean barriers by up to 0.7 eV, and the standard errors leave that out.", "A stack has a gap if r²SCAN gives it over 0.3 eV at its one k-point. The others are averaged in, and the mean is unsound if they are the majority.", "By our own rule, a cell is partly crystallised if its cations' strongest Bragg peak is over half a perfect crystal's. Glassy ones have 0.15 to 0.4 of it, and some lie between.", "The hybrid's gaps of these glasses can miss those of real films by about 2 eV either way. Silica's is 9.9 eV against a measured 8.9 (Afanas'ev and Stesmans, 2000)."], "percent_of_stacks_with_a_gap": 40.0, "channel_gap_ev": 0.516, "values": {"electron_barrier_ev": null, "hole_barrier_ev": null, "insulator_gap_ev": 4.655, "density_g_cm3": 2.773, "optical_permittivity": 3.871}, "standard_errors_of_sampling": {"electron_barrier_ev": 0.241, "hole_barrier_ev": 0.218, "insulator_gap_ev": 0.161, "density_g_cm3": 0.028, "optical_permittivity": 0.023}, "standard_deviation_between_stacks_ev": 0.635, "with_the_glass_edges_from": {"r2scan": {"electron_barrier_ev": null, "hole_barrier_ev": null}, "hse06": {"electron_barrier_ev": null, "hole_barrier_ev": null}, "dielectric_dependent_pbe0_at_rest": {"electron_barrier_ev": null, "hole_barrier_ev": null}}, "partly_crystallised_but_counted_with_the_rest": {"stacks": "0 of 10", "cells_of_the_glass": "0 of 4"}, "definitions": "The barrier for holes is the channel's valence edge less the insulator's, and that for electrons is the insulator's conduction edge less the channel's. By our own rule, the glass's valence edge passes over one filled level for every 20 anions, which in oxides usually puts it 0.2 to 0.7 eV under the highest, and with nitrogen can put it further. Its conduction edge passes over up to as many empty levels that are spread over fewer than ten atoms.", "notes_on_the_results": {"why_null": "Most of this design's stacks have no gap, so charge can cross their interfaces and pin the line-up. The mean barriers are left null, as are those of each stack with no gap."}, "run_times": ["r²SCAN and HSE06 on the channel's crystal in our DFT code (8 atoms): 64 s on 16 vCPUs (AMD EPYC).", "melt, quench and vibrations of the glass with PET-MAD, 6 runs (133 atoms): 1,193 to 2,616 s each on 4 vCPUs (AMD EPYC, Intel Xeon).", "r²SCAN relaxation of the glass in our DFT code, 4 runs (133 atoms): 79 to 290 s each on 16 vCPUs (AMD EPYC, Intel Xeon).", "levels of the glass in our DFT code, once with HSE06 and twice with dielectric-dependent PBE0, 4 runs (133 atoms): 159 to 554 s each on 16 vCPUs (AMD EPYC).", "r²SCAN relaxation of the glass in our DFT code, with no result, 2 runs: 426 to 489 s each on 16 vCPUs (AMD EPYC, Intel Xeon).", "melt and quench of the insulator on the channel with PET-MAD, 10 runs (299 atoms): 1,429 to 2,260 s each on 16 vCPUs (AMD EPYC).", "r²SCAN relaxation of the stack in our DFT code, 10 runs (299 atoms): 263 to 750 s each on 16 vCPUs (AMD EPYC, Intel Xeon)."]}